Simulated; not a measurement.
{"formula": "La6Ge2RuS14", "space_group": "P3", "property": "dielectric response", "method": {"name": "r²SCAN perturbation theory, at 0 K", "program": "dft", "known_error": "In our tests against measurements, in r²SCAN, electronic permittivities over 5, in transition metals' compounds, were typically 16% too high (12 crystals), and static ones under 20 in those compounds were 13% off (10, mostly measured at room temperature)."}, "notes": ["In our tests on crystals that have gaps under 1.5 eV and no Pb or Bi, the electronic permittivity was up to 40% off.", "The indices and the reflectance, at normal incidence, hold well below the gap and above the vibrations, and the polarisability is by Clausius and Mossotti's relation. A single permittivity is a mean over directions, and the single index and the reflectance follow from the mean electronic permittivity. The principal indices are listed lowest first, and the birefringence is their spread.", "Tensors have x along a and y in the plane of a and b, and a Born tensor is that of the atom at its site's listed position, with a row for each direction of the field. An element's sites are numbered in the structure's order.", "The listed frequencies are harmonic, at Γ and transverse, with each degenerate set given once. Stability away from Γ wasn't calculated.", "The static permittivity is for a cell that keeps its shape, so it leaves out any part from a piezoelectric strain.", "The remaining notes are on the crystal's structure and ground state.", "The gap in r²SCAN is typically 20 to 30% too narrow, by our tests."], "caution": "Some of these results are doubtful; see the notes after them.", "structure": {"cell": {"a": 10.315, "c": 5.864}, "sites": [["La", "3d", 0.0202, 0.4605, 0], ["La", "3d", 0.3117, 0.2078, 0.4952], ["Ge", "1a", 0, 0, 0.9176], ["Ge", "1b", "1/3", "2/3", 0.4128], ["Ru", "1c", "2/3", "1/3", 0.265], ["S", "1a", 0, 0, 0.289], ["S", "1b", "1/3", "2/3", 0.7844], ["S", "3d", 0.0799, 0.2266, 0.7713], ["S", "3d", 0.1902, 0.7502, 0.2666], ["S", "3d", 0.432, 0.2476, 0.0355], ["S", "3d", 0.513, 0.098, 0.4875]], "relaxed_in": "r²SCAN", "starting_structure": "a guess, made by putting other elements into another crystal's structure, and relaxing or resizing it with learned potentials"}, "values": {"static_permittivity": 16.3, "electronic_permittivity": 6.82, "ionic_permittivity": 9.5, "refractive_index": 2.61, "principal_refractive_indices": [2.585, 2.626, 2.626], "birefringence": 0.041, "reflectance_below_the_gap": 0.199, "electronic_polarisability_Å3_per_formula_unit": 85.1, "static_permittivity_tensor": [[15.2, 0, 0], [0, 15.2, 0], [0, 0, 18.5]], "electronic_permittivity_tensor": [[6.9, 0, 0], [0, 6.9, 0], [0, 0, 6.68]], "born_charges_e": [{"site": "La1", "mean": 4.21, "tensor": [[5.08, 0.77, 0.08], [0.7, 3.71, 0.5], [-0.51, 0.06, 3.85]]}, {"site": "La2", "mean": 4.16, "tensor": [[5.12, 0.78, -0.53], [0.62, 3.67, -0.69], [-0.45, -0.44, 3.68]]}, {"site": "Ge1", "mean": 2.95, "tensor": [[2.79, -0.21, 0], [0.21, 2.79, 0], [0, 0, 3.27]]}, {"site": "Ge2", "mean": 2.93, "tensor": [[2.73, -0.19, 0], [0.19, 2.73, 0], [0, 0, 3.33]]}, {"site": "Ru", "mean": -0.99, "tensor": [[-1.02, -0.02, 0], [0.02, -1.02, 0], [0, 0, -0.93]]}, {"site": "S1", "mean": -2.12, "tensor": [[-1.95, 0.02, 0], [-0.02, -1.95, 0], [0, 0, -2.44]]}, {"site": "S2", "mean": -2.2, "tensor": [[-1.96, 0.01, 0], [-0.01, -1.96, 0], [0, 0, -2.68]]}, {"site": "S3", "mean": -2.26, "tensor": [[-2.62, 0.41, 0.21], [0.3, -2.34, -0.02], [0.21, -0.08, -1.81]]}, {"site": "S4", "mean": -2.18, "tensor": [[-2.68, -0.23, 0.13], [-0.36, -2.28, 0.24], [0.13, 0.14, -1.58]]}, {"site": "S5", "mean": -2.04, "tensor": [[-1.68, 0.36, -0.27], [0.41, -2.37, -0.15], [-0.21, -0.04, -2.07]]}, {"site": "S6", "mean": -2.09, "tensor": [[-2.38, 0.13, 0.13], [0.28, -1.62, 0.41], [0, 0.35, -2.25]]}], "infrared_active_frequencies_cm-1": [52, 74, 76, 80, 85, 92, 96, 107, 111, 120, 121, 125, 125, 127, 145, 161, 166, 170, 178, 184, 193, 198, 203, 204, 221, 223, 224, 233, 233, 243, 253, 258, 263, 263, 270, 292, 306, 310, 364, 368, 372, 387, 423, 425], "permittivity_that_each_adds": [0.68, 0.04, 0.09, 0.75, 0.04, 0.58, 0.02, 0.05, 0.06, 0.93, 0.41, 1.73, 0.63, 0.44, 0.01, 0.05, 0.0, 0.0, 0.04, 0.02, 0.05, 0.22, 0.36, 0.06, 0.02, 0.04, 0.08, 0.04, 0.06, 0.31, 0.06, 0.67, 0.0, 0.35, 0.01, 0.0, 0.04, 0.18, 0.0, 0.0, 0.25, 0.0, 0.1, 0.0], "other_optical_frequencies_cm-1": [], "highest_polar_longitudinal_frequency_cm-1": 435}, "ground_state": {"method": "r²SCAN", "program": "dft", "energy_above_hull_meV_per_atom": 0, "magnetic_order": "none"}, "notes_on_the_results": {"notes": ["The k-mesh may be coarse for the vibrations. It wasn't refined further, since a small error in their forces would change the static permittivity by under 4%.", "Of the 9.50 that the ions add to the mean permittivity, 1.73 comes from the vibration at 125 cm⁻¹ (kinetic energy 47% La, 23% S and 22% Ru) and 0.93 from that at 120 cm⁻¹ (47% La, 24% S, 16% Ru and 12% Ge). The lowest vibration that adds 0.1 or more is at 52 cm⁻¹ (82% La and 15% S), and adds 0.68. The polar vibrations' mean frequency, weighted by what each adds and taken over inverse squares, is 109 cm⁻¹.", "The lowest optical vibration's kinetic energy is 82% La and 15% S, and the highest one's 71% S and 29% Ge."]}, "run_times": {"this_property": ["r²SCAN DFPT Γ-point phonons, permittivity and Born charges with their ground state (23 atoms, 36 k-points, further k-points of its own for the field's response): 3.6 min on 16 vCPUs (Intel Xeon)."]}}